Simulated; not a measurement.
{"formula": "ThC2", "space_group": "C2/c", "property": "an error bar on a formation energy", "method": {"name": "BEEF-vdW's ensemble, starting from the crystal as relaxed in r²SCAN", "program": "VASP 6.6.1", "settings": {"compare": "elements"}, "run_in": "BEEF-vdW", "as_run": ["Energies in BEEF-vdW, by VASP. Each spread is one standard deviation over its ensemble of functionals, with the structures and densities held.", "The crystal was relaxed again in BEEF-vdW, and its volume grew by 0.6%."], "by_quantity": ["formation energy: BEEF-vdW, with its ensemble's spread"], "in_general": "The crystal, its elements and competing phases are relaxed in BEEF-vdW, which has an ensemble of variants (Wellendorff et al., 2012). All variants are GGAs with the same dispersion, so their spread misses shared errors. Of our 124 nonmagnetic compounds, 65% had a measured enthalpy within one spread. BEEF-vdW's formation enthalpies averaged 0.18 eV per atom too shallow for insulators, 0.12 for carbides, nitrides and borides, and about right for intermetallics. VASP gives the energies, their parts, forces and stresses, and ASE makes the ensemble's members from the parts. Our own scripts step the structures to their minima, take differences between phases, and work out the members' spread and shares."}, "notes": ["Energies in BEEF-vdW, by VASP. Each spread is one standard deviation over its ensemble of functionals, with the structures and densities held.", "It wasn't set against any competing phase."], "values": {"formation_energy_in_BEEF-vdW_in_eV_per_atom": -0.305, "spread_of_the_formation_energy_over_BEEF-vdW's_ensemble_in_eV_per_atom": 0.153}, "structure": {"cell": {"a": 6.732, "b": 4.255, "c": 6.749, "beta": 103.49}, "sites": [["Th", "4e", 0, 0.2109, 0.25], ["C", "8f", 0.1992, 0.3673, 0.947]], "relaxed_in": "r²SCAN", "starting_structure": "a calculated one from the Materials Project"}, "notes_on_the_results": {"notes": ["The crystal was relaxed again in BEEF-vdW, and its volume grew by 0.6%.", "Formation energy: −0.305 eV per atom, with a spread of 0.153, from fcc Th (space group Fm-3m) and graphite (space group P6_3/mmc)."], "on_the_method": {"uncertainty_of_the_calculation": {"formation energy": "0.15 eV per atom"}}}, "run_times": {"this_calculation": ["VASP, BEEF-vdW single point, 2 runs (6 atoms): 20 s (63 k-points, light settings) and 89 s (500 k-points) on 16 vCPUs (AMD EPYC).", "The learned potential PET-OMat, finite-difference Hessian to precondition DFT's relaxation, 2 runs (6 atoms): 8 to 9 s each on 4 vCPUs (Intel Xeon).", "VASP, BEEF-vdW relaxation, 2 runs (6 atoms): 3.1 min (240 k-points, 5 steps) and 3.8 min (500 k-points, 3 steps) on 16 vCPUs (AMD EPYC).", "VASP, BEEF-vdW single point with its error ensemble, 3 runs: from 16 s (1 atom, 15×15×15 k-mesh) to 84 s (6 atoms, 500 k-points) on 16 vCPUs (AMD EPYC), summing to 2.2 min.", "Together these used 2.9 vCPU-hours."]}}